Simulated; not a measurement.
{"what": "Modifying a surface, as before an etch: Se replaced by O, on a monolayer of WSe₂", "coverage": "4 exchanges in the cell, which is 2.7 per nm², or 1/4 for each (1×1) cell of the unreconstructed face", "series": "The coverage changes, through 1, 4, 8, 12 and 16 in the cell.", "method": "Plane-wave PAW DFT in our DFT code, with a smooth cutoff centred on 570 eV, a Γ-centred 3×3 mesh, a dipole correction, and Gaussian smearing of 0.02 eV, extrapolated to zero. Slabs and gases were relaxed in r²SCAN+rVV10. RPBE, rev-vdW-DF2 and HSE06 are single points on the r²SCAN+rVV10 structures and lattice, and of those only rev-vdW-DF2 has dispersion. The cell keeps the untreated lattice, so a modified layer can be strained. Energies have no zero-point, thermal or spin–orbit terms, and none is a barrier. Each slab's energy had a search for lower electronic states, spin-polarised ones included (a lighter one in HSE06). Each gas is the lowest of a few shapes, in each functional's own lowest spin, which needn't be the measured ground state.", "starting_surface": "W₁₆Se₃₂, over 150.9 Å². The sheet has the bulk crystal's lattice, and its lowest plane of atoms is held.", "search": "Basin hopping with short anneals, on the learned potential PET-MAD-S (1.6), which has no spin, tried 6,510 structures, with the added atoms on the surface, in its bonds and beneath it. The lowest structures on like materials were also tried here, first on a learned potential. The surface's own atoms could move, but none was added or lost beyond the exchange, which fixes only the net composition. A structure didn't count if a molecule had come off, if two like added atoms had bonded, if one lay among the held atoms, or if it stood over 6 Å above the starting top. DFT calculated 14 of them and relaxed 14, with PET-MAD-S choosing the optimiser's steps. The lowest in this cell needn't be the real surface's form, nor one that it can reach.", "known_errors": "This surface's values haven't been checked against measurements. On elemental metals, r²SCAN+rVV10 overbound 14 measured adatoms by a mean 12% of their bonds (0.41 eV), and RPBE erred by 5%. Against nine measured enthalpies of reactions among main-group gases, the bare electronic energies were off by a mean 2% (0.16 eV) in r²SCAN+rVV10, 8% in RPBE, 5% in rev-vdW-DF2 and 2% in HSE06. Against four of tungsten's fluorides, which also lack spin–orbit coupling, r²SCAN+rVV10 overbound by a mean 7% (0.9 eV). Removal energies haven't been checked against measurements, and aren't etch rates. They can jump by several eV between coverages, with how well the hole heals. Of about 1,600 whose remaining atoms another calculation also reached, a fifth were over 10% lower with the rest in its lowest known form. RPBE's removal energies can be far below the others'. In one test each on Si, TiN and HfO₂, relaxing the slabs in RPBE at its own volume raised them by 1, 5 and 19% (up to 0.65 eV), which closed under a fifth of that difference. A second search, twice as hard and from another seed, ended over 0.05 eV a cell above or below the first in 3 of 78 plain overlayers, and in 33 of 76 rebuilt layers. Those 33 differed by a median 3% of the mean reaction energy (0.04 eV), and four by over 10%. On the same structures and one k-point, VASP differed from our DFT code by a mean 0.7% in both 173 reaction energies (0.01 eV) and 100 removal energies (0.03 eV).", "lowest_structure_in_r²SCAN+rVV10": "The added atoms lie on the surface, and break none of its back bonds.", "reaction_energies_eV (negative is downhill)": [{"reaction": "Se(surface) + H₂O(g) → O(surface) + H₂Se(g)", "mean_from_the_starting_surface": {"r²SCAN+rVV10": 1.38, "RPBE": 1.08, "rev-vdW-DF2": 1.29, "HSE06": 1.64}, "methods_on_its_sign": "they agree", "mean_from_1_to_4_in_the_cell": {"r²SCAN+rVV10": 1.41, "RPBE": 1.1, "rev-vdW-DF2": 1.32, "HSE06": 1.67}}, {"reaction": "Se(surface) + 1/2 O₂(g) → O(surface) + 1/2 Se₂(g)", "mean_from_the_starting_surface": {"r²SCAN+rVV10": -0.67, "RPBE": -0.95, "rev-vdW-DF2": -0.77, "HSE06": -0.45}, "methods_on_its_sign": "they agree"}], "taking_off_an_atom": {"about": "The energy to take one atom of the surface into the gas, alone or with ligands from within 5 Å. PET-MAD-S ranked up to 12 unlike atoms that have enough within that reach, mostly with only their own and the nearest others, and DFT relaxed what the easiest of those left behind. That had no further search, so each value is an upper bound on its reaction's energy in this cell. A lone atom was taken from a modified site. Bonds and moves are net changes, since a like atom can drop into the hole. Only these products were tried.", "from_this_surface": [{"leaves_as": "SeO₂(g)", "its_unpaired_electrons_in_r²SCAN+rVV10": 0, "energy_eV": {"r²SCAN+rVV10": 11.67, "RPBE": 9.23, "rev-vdW-DF2": 10.95, "HSE06": 11.03}, "methods_on_the_sign": "they agree", "bonds_cut": {"Se–W": 3, "W–O": 6}, "its_ligands": "It had none of its 2 ligands, and took 2 from other atoms.", "atoms_tried": 5, "largest_move_of_the_rest_Å": 0.19}], "from_the_starting_surface": [{"leaves_as": "Se(g)", "its_unpaired_electrons_in_r²SCAN+rVV10": 2, "energy_eV": {"r²SCAN+rVV10": 5.79, "RPBE": 4.7, "rev-vdW-DF2": 5.65, "HSE06": 5.54}, "methods_on_the_sign": "they agree", "bonds_cut": {"Se–W": 3}, "atoms_tried": 1, "largest_move_of_the_rest_Å": 0.08}]}, "the_modified_layer": {"about": "All in r²SCAN+rVV10, as means over each group. For the surface's own atoms, two numbers are the values before and after the modification. Bonds are judged by distance. A back bond joins two of the starting surface's atoms, other than H and terminal groups, and counts as broken once it's 25% longer or another atom has gone into it. ICOHP (more negative for a stronger covalent bond, and not a bond energy) and the bond order ICOBI come from our DFT code's own, still provisional projection, and compare only between bonds of the same elements. Bader's charges are left out where their basins are in doubt. Löwdin's depend on the projection, and show only trends.", "added_atoms": [{"atoms": "4 O, bonded to 3 W", "height_over_those_Å": 1.05, "Bader_charge_e": -1.13, "Löwdin_charge_e": -0.64, "O–W": {"length_Å": 2.107, "ICOHP_eV": -3.97, "ICOBI": 0.56}}], "lowest_and_highest_added_atom_over_the_starting_top_Å": [-0.61, -0.61], "mean_distance_to_the_nearest_like_added_atom_Å": {"O": 4.46}, "the_surface's_atoms": [{"atoms": "10 W, bonded to 1 O of the added atoms", "rise_Å": 0.01, "Bader_charge_e": [1.18, 1.36], "change_of_Löwdin_charge_e": 0.19, "back_bonds_an_atom": {"before": 6.0, "kept": 5.0, "lost_in_the_exchange": 1.0}, "kept_back_bonds": {"to": "Se", "length_Å": [2.53, 2.542], "ICOHP_eV": [-3.38, -3.36], "ICOBI": [0.654, 0.662]}}, {"atoms": "1 W, bonded to 2 O of the added atoms", "rise_Å": -0.01, "Bader_charge_e": [1.18, 1.55], "change_of_Löwdin_charge_e": 0.37, "back_bonds_an_atom": {"before": 6.0, "kept": 4.0, "lost_in_the_exchange": 2.0}, "kept_back_bonds": {"to": "Se", "length_Å": [2.53, 2.529], "ICOHP_eV": [-3.37, -3.45], "ICOBI": [0.653, 0.685]}}], "broken_back_bonds_in_the_cell": 0}, "levels_eV": {"about": "The edges are the highest filled and lowest empty levels on the mesh, from the vacuum over the top face.", "edges": {"r²SCAN+rVV10": {"before": {"whole_slab": [-5.35, -3.65]}, "after": {"whole_slab": [-5.51, -4.11]}}, "HSE06": {"before": {"whole_slab": [-5.48, -3.44]}, "after": {"whole_slab": [-5.73, -3.92]}}}, "rise_of_the_vacuum_level_over_the_held_atoms'_potential": {"r²SCAN+rVV10": 0.33, "RPBE": 0.32, "rev-vdW-DF2": 0.32, "HSE06": 0.35}}, "other_structures": {"others_that_r²SCAN+rVV10_relaxed_to_within_0.01_to_0.2_eV_a_cell": 5}, "structure": {"about": "Relaxed in r²SCAN+rVV10, in Cartesian Å, and without its 0 deepest atoms.", "cell": [[13.2, 0.0, 0.0], [-6.6, 11.431, 0.0], [0.0, 0.0, 23.0]], "added": ["O 8.24 6.67 4.73", "O 3.31 9.52 4.72", "O 3.28 3.78 4.72", "O 1.66 0.99 4.72"], "others": ["Se 0.09 3.76 5.35", "Se 6.57 3.85 5.35", "Se 4.86 1.01 5.35", "Se -3.35 9.53 5.35", "Se 4.95 6.67 5.35", "Se 6.60 9.52 5.35", "Se 9.88 3.85 5.34", "Se -1.69 6.67 5.34", "Se 1.70 6.66 5.34", "Se 8.27 0.92 5.34", "Se 0.04 9.53 5.34", "Se 11.58 0.91 5.34", "W 6.59 1.91 3.69", "W -1.66 10.49 3.69", "W -1.64 4.76 3.69", "W 9.90 1.91 3.68", "W 0.00 7.62 3.68", "W 4.88 4.72 3.68", "W 6.67 7.58 3.68", "W 3.31 7.70 3.68", "W 8.24 4.85 3.68", "W 1.73 4.72 3.68", "W -3.38 7.59 3.68", "W -4.95 10.56 3.68", "W 4.89 10.43 3.68", "W 0.08 1.86 3.67", "W 1.72 10.44 3.67", "W 3.22 1.95 3.66", "Se 8.25 0.95 2.00", "Se 8.25 6.67 2.00", "Se 6.60 3.81 2.00", "Se 4.95 6.67 2.00", "Se 9.90 3.81 2.00", "Se 3.30 9.53 2.00", "Se -1.65 6.67 2.00", "Se 0.00 9.53 2.00", "Se 3.30 3.81 2.00", "Se 1.65 6.67 2.00", "Se -3.30 9.53 2.00", "Se 11.55 0.95 2.00", "Se 6.60 9.53 2.00", "Se 4.95 0.95 2.00", "Se 0.00 3.81 2.00", "Se 1.65 0.95 2.00"]}, "run_times": ["r²SCAN+rVV10 relaxation of the starting surface in our DFT code, with other functionals' single points (48 atoms): 1,928 s on 16 vCPUs (AMD EPYC 9755).", "r²SCAN+rVV10 relaxations of a gas in our DFT code, with other functionals' single points, 6 runs (1 to 3 atoms): 143 to 1,272 s each on 8 vCPUs (AMD EPYC, AMD EPYC 9755).", "relaxations with the treatment undone, on the learned potential PET-MAD-S (1.6): 40 s on 16 vCPUs (AMD EPYC 9755).", "r²SCAN+rVV10 relaxations of the surfaces that products leave behind, in our DFT code, with other functionals' single points, 2 runs (45 to 47 atoms): 2,193 to 3,463 s each on 16 vCPUs (AMD EPYC 9755).", "HSE06 single points in our DFT code, from r²SCAN+rVV10's states, 2 runs (45 to 47 atoms): 90 to 109 s each on one H100.", "basin hopping on the learned potential PET-MAD-S (1.6), 2 runs (48 atoms): 1,557 to 1,629 s each on 16 vCPUs (AMD EPYC 9755).", "r²SCAN+rVV10 relaxations of a coverage's candidates in our DFT code, with other functionals' single points (48 atoms): 9,172 s on 16 vCPUs (AMD EPYC 9755).", "relaxations with a learned potential, and not DFT (48 atoms): 1 s on one shared H100."]}